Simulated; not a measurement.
{"material": "W(110) on N-ended Ti₃AlN(001) (antiperovskite structure)", "family": "metal films on conducting carbides and nitrides", "design": {"metal": "W(110)", "substrate": "Ti3AlN(001):N"}, "interface": "W(110) on N-ended Ti₃AlN(001) (antiperovskite structure)", "metal_structure": "bcc", "model": "A clean film on a clean face, at 0 K. It is strained to a common cell with at least six of its atoms to a layer, and never to a smaller one or a multiple of that, even where the two lattices match, so it usually meets the face at many different sites. The work of adhesion is the work to part them, or twice the metal's surface energy if that is less. The contact angle follows from it by the Young–Dupré equation.", "method": "r²SCAN+rVV10 with PAW at 450 eV, in the DFT code. The learned potential PET-MAD searched for the face's reconstruction and the film's placing, and DFT relaxed the lowest that it found, with the ceramic's lower half held and the film's outer layers rigid. There is no dipole correction. Each material's crystal and surface energy, and an insulator's band edges, were calculated once beforehand, and aren't among this design's timed runs.", "check_against_measurements": {"summary": "The work of adhesion was compared with published wetting, mostly read at second hand (Samsonov 1980, Xiao 1996, Nicholas 1998, Frage 2002, and others). Nearly all is of liquid drops, whose works were divided by 0.78, the median ratio of the liquids' measured tensions to the calculated surface energies. Only six pairs on these crystals were scored, too few for a verdict. Changes between Ag, Cu, Co and Ni on TiN were 0.89 J/m² off, against 1.68 for predicting none. The one change of substrate was 2.7 J/m² off, against a single doubtful angle for Co on ZrN, so the least change is supported only for a change of metal. On TiN and TiC, Ag, Cu, Co and Sn came out 0.5 to 1.2 J/m² too high. Pairs that reacted in the laboratory or were disputed were left out, though some are allowed here, such as Co on TiC. The angle was not scored, and the height is unchecked. Those six are all on the rock salt structure. Two that were found later, Cu on Mo₂C and Ag on Ti₂SnC, were missed by 0.1 and 0.2 J/m². The second was calculated to wet fully, so its value is just twice silver's surface energy. The other structures are unchecked, as are films of Sb, Bi and compounds.", "properties": {"work of adhesion": {"bar": "missed, with an error in a change of 1.30 J/m² where at most 0.45 was allowed, on 4 independent changes where 8 were needed", "least_change_taken_as_resolved": "1.5 J/m²"}}}, "warnings": ["This face's ending names its highest atoms, or an ionic crystal's highest cation, which needn't make up its whole outer plane."], "work_of_adhesion_J_per_m2": 3.96, "work_to_part_J_per_m2": 3.96, "work_to_part_before_sides_relax_J_per_m2": 4.96, "work_to_part_by_PET_MAD_J_per_m2": 3.66, "given_back_as_sides_relax_J_per_m2": {"film": 0.25, "ceramic": 0.75}, "contact_angle_degrees": 89, "metal_surface_energy_J_per_m2": 3.91, "ceramic_surface_energy_mean_of_both_faces_J_per_m2": 2.02, "first_layer_above_highest_ceramic_atom_angstrom": 2.18, "first_layer_to_nearest_ceramic_atom": {"W–Ti": {"least_angstrom": 2.56, "mean_angstrom": 2.68, "film_atoms": 12, "film_atoms_near_the_least": 12, "near_means_within_angstrom": 0.35}, "W–Al": {"least_angstrom": 4.51, "mean_angstrom": 4.83, "film_atoms": 12, "film_atoms_near_the_least": 6, "near_means_within_angstrom": 0.35}, "W–N": {"least_angstrom": 2.2, "mean_angstrom": 2.95, "film_atoms": 12, "film_atoms_near_the_least": 2, "near_means_within_angstrom": 0.35}}, "in_the_top_angstrom_of_a_cell_of_the_bare_face": "1 N and 2 Ti", "area_angstrom2": 84.2, "film_principal_strains": [0.0265, -0.0322], "angle_as_laid_between_film_shortest_in_plane_bond_and_face_shortest_repeat_degrees": 7.1, "k_mesh": [3, 3, 1], "crystals": ["Ti₃AlN is indexed in Pm-3m, with a = 4.105 Å, as DFT relaxed it. It started from the Materials Project's entry mp-10675, which PET-MAD relaxed first."], "structure_relaxed_by_PET_MAD": {"cell_angstrom": [[4.105, 8.209, 0.0], [-8.209, 4.105, 0.0], [0.0, 0.0, 26.357]], "elements": ["Ti", "Ti", "Ti", "Ti", "Ti", "Al", "Al", "Al", "Al", "Al", "Ti", "Ti", "Ti", "Ti", "Ti", "Ti", "Ti", "Ti", "Ti", "Ti", "N", "N", "N", "N", "N", "Ti", "Ti", "Ti", "Ti", "Ti", "Al", "Al", "Al", "Al", "Al", "Ti", "Ti", "Ti", "Ti", "Ti", "Ti", "Ti", "Ti", "Ti", "Ti", "N", "N", "N", "N", "N", "W", "W", "W", "W", "W", "W", "W", "W", "W", "W", "W", "W", "W", "W", "W", "W", "W", "W", "W", "W", "W", "W", "W", "W", "W", "W", "W", "W", "W", "W", "W", "W", "W", "W", "W", "W", "W", "W", "W", "W", "W", "W", "W", "W", "W", "W", "W", "W"], "positions_angstrom": [[-2.052, 6.157, 5.5], [-2.052, 10.262, 5.5], [-6.157, 6.157, 5.5], [2.052, 6.157, 5.5], [-2.052, 2.053, 5.5], [-4.104, 4.105, 5.521], [-4.104, 8.21, 5.521], [0.0, 0.001, 5.521], [0.0, 4.105, 5.521], [0.0, 8.21, 5.521], [-2.052, 4.105, 7.528], [-2.052, 8.209, 7.528], [-6.157, 4.105, 7.528], [2.052, 4.105, 7.528], [2.052, 8.209, 7.528], [-4.105, 6.157, 7.528], [-4.105, 10.262, 7.528], [0.0, 2.052, 7.528], [0.0, 6.157, 7.528], [-4.105, 2.052, 7.528], [-2.052, 6.157, 7.528], [-2.052, 10.262, 7.528], [-6.157, 6.157, 7.528], [2.052, 6.157, 7.528], [-2.052, 2.052, 7.528], [-2.051, 6.159, 9.67], [-2.086, 10.332, 9.619], [-6.126, 6.121, 9.544], [2.026, 6.195, 9.544], [-2.013, 1.988, 9.619], [-4.059, 4.087, 9.63], [-4.097, 8.227, 9.626], [0.002, 0.003, 9.581], [-0.003, 4.094, 9.626], [-0.042, 8.232, 9.632], [-2.015, 3.985, 11.64], [-2.088, 8.34, 11.643], [-5.904, 4.155, 11.878], [2.05, 4.111, 11.827], [1.796, 8.172, 11.88], [-4.008, 6.217, 11.77], [-4.245, 10.53, 11.783], [0.138, 1.787, 11.787], [-0.097, 6.095, 11.769], [-4.106, 2.057, 11.798], [-2.053, 6.162, 11.993], [-2.153, 10.358, 11.753], [-6.053, 6.192, 11.49], [1.948, 6.143, 11.495], [-1.95, 1.965, 11.754], [-2.456, 10.243, 13.911], [-0.658, 14.407, 14.244], [-2.991, 13.026, 14.201], [-5.226, 11.616, 14.202], [-0.748, 17.046, 14.129], [-3.366, 15.807, 14.129], [-5.76, 14.406, 13.911], [-8.053, 12.882, 14.105], [-3.454, 18.446, 14.246], [-6.026, 17.187, 14.088], [-0.163, 11.762, 14.105], [1.911, 15.67, 14.092], [-1.195, 9.583, 16.326], [0.842, 13.698, 16.393], [-1.56, 12.301, 16.381], [-3.915, 10.938, 16.373], [0.532, 16.44, 16.377], [-1.913, 15.066, 16.413], [-4.31, 13.706, 16.374], [-6.664, 12.342, 16.381], [-2.205, 17.785, 16.413], [-4.65, 16.411, 16.376], [-7.028, 15.061, 16.326], [-4.961, 19.152, 16.393], [-2.573, 10.267, 18.621], [-0.521, 14.371, 18.621], [-2.915, 13.003, 18.621], [-5.31, 11.635, 18.621], [-0.863, 17.108, 18.621], [-3.258, 15.74, 18.621], [-5.652, 14.371, 18.621], [-8.046, 13.003, 18.621], [-3.6, 18.476, 18.621], [-5.994, 17.108, 18.621], [-0.179, 11.635, 18.621], [1.873, 15.74, 18.621], [-1.205, 9.582, 20.857], [0.847, 13.687, 20.857], [-1.547, 12.319, 20.857], [-3.942, 10.951, 20.857], [0.505, 16.424, 20.857], [-1.889, 15.055, 20.857], [-4.284, 13.687, 20.857], [-6.678, 12.319, 20.857], [-2.231, 17.792, 20.857], [-4.626, 16.424, 20.857], [-7.02, 15.055, 20.857], [-4.968, 19.16, 20.857]]}, "structure_relaxed_by_DFT": {"cell_angstrom": [[4.105, 8.209, 0.0], [-8.209, 4.105, 0.0], [0.0, 0.0, 26.357]], "elements": ["Ti", "Ti", "Ti", "Ti", "Ti", "Al", "Al", "Al", "Al", "Al", "Ti", "Ti", "Ti", "Ti", "Ti", "Ti", "Ti", "Ti", "Ti", "Ti", "N", "N", "N", "N", "N", "Ti", "Ti", "Ti", "Ti", "Ti", "Al", "Al", "Al", "Al", "Al", "Ti", "Ti", "Ti", "Ti", "Ti", "Ti", "Ti", "Ti", "Ti", "Ti", "N", "N", "N", "N", "N", "W", "W", "W", "W", "W", "W", "W", "W", "W", "W", "W", "W", "W", "W", "W", "W", "W", "W", "W", "W", "W", "W", "W", "W", "W", "W", "W", "W", "W", "W", "W", "W", "W", "W", "W", "W", "W", "W", "W", "W", "W", "W", "W", "W", "W", "W", "W", "W"], "positions_angstrom": [[-2.052, 6.157, 5.5], [-2.052, 10.262, 5.5], [-6.157, 6.157, 5.5], [2.052, 6.157, 5.5], [-2.052, 2.053, 5.5], [-4.104, 4.105, 5.521], [-4.104, 8.21, 5.521], [0.0, 0.001, 5.521], [0.0, 4.105, 5.521], [0.0, 8.21, 5.521], [-2.052, 4.105, 7.528], [-2.052, 8.209, 7.528], [-6.157, 4.105, 7.528], [2.052, 4.105, 7.528], [2.052, 8.209, 7.528], [-4.105, 6.157, 7.528], [-4.105, 10.262, 7.528], [0.0, 2.052, 7.528], [0.0, 6.157, 7.528], [-4.105, 2.052, 7.528], [-2.052, 6.157, 7.528], [-2.052, 10.262, 7.528], [-6.157, 6.157, 7.528], [2.052, 6.157, 7.528], [-2.052, 2.052, 7.528], [-2.053, 6.157, 9.635], [-2.067, 10.338, 9.616], [-6.116, 6.126, 9.517], [2.01, 6.189, 9.518], [-2.039, 1.977, 9.616], [-4.068, 4.093, 9.596], [-4.097, 8.233, 9.59], [-0.0, 0.001, 9.556], [-0.008, 4.083, 9.589], [-0.038, 8.222, 9.596], [-2.029, 3.978, 11.661], [-2.075, 8.34, 11.662], [-5.884, 4.145, 11.87], [2.051, 4.106, 11.775], [1.772, 8.173, 11.871], [-3.992, 6.263, 11.767], [-4.275, 10.491, 11.779], [0.167, 1.827, 11.78], [-0.114, 6.052, 11.767], [-4.106, 2.056, 11.788], [-2.054, 6.159, 11.904], [-2.166, 10.351, 11.737], [-6.037, 6.189, 11.45], [1.931, 6.128, 11.453], [-1.943, 1.967, 11.737], [-2.452, 10.247, 13.913], [-0.642, 14.401, 14.215], [-2.997, 13.03, 14.155], [-5.219, 11.603, 14.155], [-0.752, 17.054, 14.083], [-3.361, 15.79, 14.082], [-5.765, 14.387, 13.913], [-8.045, 12.901, 14.07], [-3.471, 18.443, 14.216], [-6.032, 17.175, 14.096], [-0.171, 11.734, 14.069], [1.92, 15.67, 14.096], [-1.193, 9.582, 16.284], [0.84, 13.688, 16.338], [-1.558, 12.299, 16.327], [-3.914, 10.934, 16.322], [0.526, 16.432, 16.316], [-1.914, 15.059, 16.362], [-4.303, 13.701, 16.322], [-6.659, 12.336, 16.327], [-2.199, 17.786, 16.362], [-4.639, 16.412, 16.316], [-7.024, 15.053, 16.284], [-4.952, 19.157, 16.338], [-2.57, 10.266, 18.563], [-0.517, 14.37, 18.563], [-2.912, 13.002, 18.563], [-5.306, 11.634, 18.563], [-0.859, 17.107, 18.563], [-3.254, 15.738, 18.563], [-5.648, 14.37, 18.563], [-8.042, 13.002, 18.563], [-3.596, 18.475, 18.563], [-5.99, 17.107, 18.563], [-0.175, 11.634, 18.563], [1.877, 15.738, 18.563], [-1.201, 9.581, 20.799], [0.851, 13.686, 20.799], [-1.543, 12.318, 20.799], [-3.938, 10.95, 20.799], [0.509, 16.422, 20.799], [-1.885, 15.054, 20.799], [-4.28, 13.686, 20.799], [-6.674, 12.318, 20.799], [-2.227, 17.791, 20.799], [-4.622, 16.422, 20.799], [-7.016, 15.054, 20.799], [-4.964, 19.159, 20.799]]}, "run_times": ["search of a film's placings with PET-MAD (98 atoms): 81 s on 16 vCPUs (AMD EPYC).", "r²SCAN+rVV10 relaxation of a slab, 5 runs (48 to 98 atoms): 85 to 448 s each on 16 vCPUs (Intel Xeon)."]}